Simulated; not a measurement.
{"formula": "BaLuAgTe3", "space_group": "Cmcm", "property": "electric field gradients and quadrupole couplings", "method": {"name": "r²SCAN+rVV10", "program": "dft", "known_error": "In our tests on 74 crystals, 83 quadrupole couplings of various elements lay typically 10% from the measured ones, and within 25% four times in five, though small ones can be far off."}, "notes": ["The gradients are for atoms at rest. Vzz is the tensor's principal value of largest size. A coupling is the size of eQVzz/h, for the isotope's tabulated quadrupole moment Q (Stone, IAEA, INDC(NDS)-0833, 2021). A site's number counts its element's sites in the structure's order.", "Spin–orbit coupling is left out, which can move the gradients at and beside Lu and Te. In our tests it moved some heavy elements' by next to nothing, and Bi's in Bi₂Se₃ by over half.", "The remaining notes are on the crystal's structure and ground state.", "r²SCAN+rVV10 puts Cu's and Ag's filled d levels too high, so such a compound's gap is typically 0.6 to 1.1 eV too narrow, and can close.", "With spin–orbit coupling a gap in r²SCAN+rVV10 is usually too narrow, so it needn't be nearer the real one than the gap without."], "values": {"sites": {"Ag": {"Vzz_1e21_V_per_m2": 1.53, "asymmetry": 0.7}, "Ba": {"Vzz_1e21_V_per_m2": -1.62, "asymmetry": 0.11, "Vzz_axis": "along a", "isotope": "137Ba", "quadrupole_coupling_size_MHz": 9.25, "highest_NQR_line_MHz": 4.63}, "Lu": {"Vzz_1e21_V_per_m2": 4.7, "asymmetry": 0.56, "isotope": "175Lu", "quadrupole_coupling_size_MHz": 397, "highest_NQR_line_MHz": 82.2}, "Te1": {"Vzz_1e21_V_per_m2": -7.59, "asymmetry": 0.03}, "Te2": {"Vzz_1e21_V_per_m2": 11.8, "asymmetry": 0.52}}}, "structure": {"cell": {"a": 4.464, "b": 14.886, "c": 11.302}, "sites": [["Ag", "4c", 0, 0.4667, 0.25], ["Ba", "4c", 0, 0.7562, 0.25], ["Lu", "4a", 0, 0, 0], ["Te", "4c", 0, 0.0785, 0.25], ["Te", "8f", 0, 0.3625, 0.0468]], "relaxed_in": "r²SCAN+rVV10", "starting_structure": "a calculated one from the Open Quantum Materials Database"}, "ground_state": {"method": "r²SCAN+rVV10", "program": "dft", "energy_above_hull_meV_per_atom": 0, "magnetic_order": "none"}, "run_times": {"this_property": ["r²SCAN+rVV10 single point with electric field gradients (12 atoms, 120 k-points): 61 s on 4 vCPUs (Intel Xeon)."]}}